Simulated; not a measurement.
{"formula": "MgZnHfO4", "space_group": "Imma", "property": "lattice thermal conductivity", "of": {"temperature_K": 300}, "method": {"name": "the phonons' Boltzmann equation with three-phonon, four-phonon and isotope scattering, and wave-like tunnelling between branches, on forces from r²SCAN", "program": "The DFT code, phono3py 4.13 and FourPhonon 1.3, with our own scripts for the force constants", "known_error": "In our test of r²SCAN near 300 K on 44 crystals that are bonded in three dimensions, it lay typically 13% above single crystals' measured values and 50% above polycrystals', and one in ten was off by a factor of 2."}, "notes": ["The conductivity is a mean over directions, for the perfect lattice as it is at 0 K, whether or not that survives to this temperature.", "The force constants were fitted to the forces in 100 randomly displaced supercells, with Born charges found by perturbation theory with r²SCAN.", "The strongest bonds set the cubic forces' share, which says little of a loosely held atom.", "The carriers' medians are weighted by the heat that each mode carries, and that of the free path needn't be the product of the other two. These medians follow whichever modes still carry the heat, so more scattering can raise them.", "Branches are counted from the lowest at each wavevector.", "The phonons' mesh has 630 wavevectors, and a listed mode's share of the heat is that of all its equivalent wavevectors together. The modes nearest Γ also stand for the longer waves that the mesh misses, so their shares, and those of the lowest frequencies, depend on the mesh.", "Tunnelling between branches is in the conductivity, and is left out of the shares of the heat and of the medians.", "The crystal is taken as perfectly ordered, and any mixing of its elements on one kind of site, as in a solid solution, would usually lower the conductivity, and greatly if their masses differ widely.", "Wavevectors q are in the reciprocal axes of the conventional cell.", "The values leave out spin–orbit coupling.", "The remaining notes are on the crystal's structure and ground state.", "The gap in r²SCAN is typically 20 to 30% too narrow, by our tests."], "values": {"conductivity_W_per_m_K": 12, "conductivity_by_axis_W_per_m_K": {"a": 11, "b": 16, "c": 9.7}, "isotopically_pure_conductivity_W_per_m_K": 12, "conductivity_in_100_nm_grains_W_per_m_K": 6.0, "conductivity_by_axis_within_one_100_nm_grain_W_per_m_K": {"a": 5.6, "b": 7.7, "c": 4.6}, "frequency_below_which_heat_is_carried_in_100_nm_grains_cm-1": {"50%": 80, "90%": 233}, "percent_of_heat_by_the_lowest_three_branches_in_100_nm_grains": 59, "lattice_thermal_diffusivity_mm2_per_s": 4.3, "isochoric_heat_capacity_MJ_per_m3_K": 2.76, "heat_carriers": {"median_free_path_nm": 120, "median_speed_km_per_s": 3.2, "median_lifetime_ps": 29, "percent_of_heat_capacity_that_carries_half_the_heat": 0.43}, "frequency_below_which_heat_is_carried_cm-1": {"50%": 57, "90%": 149}, "percent_of_heat_by_frequency_cm-1": {"0 to 25": 6, "25 to 50": 35, "50 to 75": 28, "75 to 100": 11, "100 to 125": 7, "125 to 150": 3, "150 to 175": 1, "175 to 200": 1, "200 to 225": 2, "225 to 250": 1, "over 250": 4}, "percent_of_heat_by_branch": {"1": 24, "2": 33, "3": 20, "4": 6, "5": 6, "6": 1, "7 to 42": 10}, "modes_that_carry_the_most_heat": [{"branch": 2, "at": "q = (0, 1/7, 0)", "equivalent_wavevectors": 2, "frequency_cm-1": 29, "speed_km_per_s": 3.8, "lifetime_ps": 240, "percent_of_heat": 4.7}, {"branch": 3, "at": "q = (0, 1/7, 0)", "equivalent_wavevectors": 2, "frequency_cm-1": 54, "speed_km_per_s": 6.9, "lifetime_ps": 57, "percent_of_heat": 3.8}, {"branch": 3, "at": "q = (1/9, 0, 0)", "equivalent_wavevectors": 2, "frequency_cm-1": 35, "speed_km_per_s": 5.5, "lifetime_ps": 100, "percent_of_heat": 3.2}, {"branch": 2, "at": "q = (1/9, 1/7, 0)", "equivalent_wavevectors": 4, "frequency_cm-1": 35, "speed_km_per_s": 3.4, "lifetime_ps": 120, "percent_of_heat": 3.2}, {"branch": 2, "at": "q = (0, 0, 1/5)", "equivalent_wavevectors": 2, "frequency_cm-1": 28, "speed_km_per_s": 3.4, "lifetime_ps": 180, "percent_of_heat": 3.0}, {"branch": 2, "at": "q = (1/9, 1/7, 1/5)", "equivalent_wavevectors": 8, "frequency_cm-1": 46, "speed_km_per_s": 3.4, "lifetime_ps": 58, "percent_of_heat": 2.6}, {"branch": 2, "at": "q = (1/9, 0, 0)", "equivalent_wavevectors": 2, "frequency_cm-1": 21, "speed_km_per_s": 3.4, "lifetime_ps": 220, "percent_of_heat": 2.6}, {"branch": 3, "at": "q = (1/9, 1/7, 0)", "equivalent_wavevectors": 4, "frequency_cm-1": 60, "speed_km_per_s": 6.2, "lifetime_ps": 29, "percent_of_heat": 2.5}], "heat_capacity_weighted_anharmonic_linewidth_percent_of_frequency": 2.0, "cubic_forces_at_classical_thermal_displacements_percent_of_harmonic": 17, "four_phonon_percent_of_heat_carrying_phonons_scattering": 4, "tunnelling_percent_of_conductivity": 3}, "structure": {"cell": {"a": 6.004, "b": 6.265, "c": 8.649}, "sites": [["Mg", "4c", 0.25, 0.25, 0.25], ["Zn", "4e", 0, 0.25, 0.6385], ["Hf", "4a", 0, 0, 0], ["O", "8h", 0, 0.0181, 0.2378], ["O", "8i", 0.2317, 0.25, 0.0043]], "relaxed_in": "r²SCAN", "starting_structure": "a calculated one from the Alexandria database"}, "ground_state": {"method": "r²SCAN", "program": "dft", "energy_above_hull_meV_per_atom": 59, "magnetic_order": "none"}, "notes_on_the_results": {"notes": ["The conductivity would be 5% higher without four-phonon scattering, and unchanged in the relaxation-time approximation.", "Our own correction for the longest sound waves, which phono3py's mesh samples poorly, gives 17% of the conductivity.", "The grains' walls are taken to scatter every phonon. The conductivity in grains includes 0.37 W/(m K) of tunnelling, which was calculated again with the walls' scattering added to the modes' widths. The values by axis within one grain include tunnelling.", "Tunnelling isn't calculated again for the mean values without four-phonon scattering and with one isotope of each element, but is held at 0.36 W/(m K).", "By the fitted force constants, the lowest optical mode at Γ is 71 cm⁻¹, moving the atoms mostly along a, with 92% of its kinetic energy on Hf; and the lowest mode of the waves that double the cell, at q = (1/2, 0, 1/2), is 61 cm⁻¹, with 85% of its kinetic energy on Hf. A mode can be low because its atoms are heavy, so these shares needn't show which atom is held most loosely.", "A separate calculation of its harmonic spectrum, by frozen waves, found no imaginary mode at its own wavevectors."]}, "run_times": {"this_property": ["Drawing of randomly displaced supercells: 3 s on 4 vCPUs (AMD EPYC).", "r²SCAN single point, 78 runs: from 11 s (42 atoms, 4 k-points) to 30 s (70 atoms, 4 k-points) on 4 vCPUs (AMD EPYC), summing to 27 min.", "r²SCAN single point, 26 runs: from 9 s (56 atoms, 2×2×2 k-mesh) to 23 s (70 atoms, 12 k-points) on 16 vCPUs (AMD EPYC), summing to 5.6 min.", "r²SCAN DFPT permittivity and Born charges with their ground state (14 atoms, 4×4×4 k-mesh, further k-points of its own for the field's response): 11 s on 16 vCPUs (AMD EPYC).", "phono3py and FourPhonon, phonon Boltzmann transport with three-phonon scattering and randomly sampled four-phonon processes, after a fit of force constants to given forces (14 atoms, 630 three-phonon q-points): 4.2 min on 16 vCPUs (AMD EPYC).", "Together these used 4.4 vCPU-hours."]}}